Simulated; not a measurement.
{"formula": "Li3Tl3VCl8", "space_group": "R-3m", "property": "relaxed structure and formation energy", "method": {"name": "r²SCAN+U+rVV10 (U = 1 eV on V)", "program": "our DFT code", "known_error": "On oxides and halides with a U in our tests, it missed measured formation enthalpies by 0.03 eV per atom and volumes by 2% on average. Its competing phases and elements may have used any of our builds. Put on one zero, their energies agreed within 0.13 meV per atom in nine of ten, but about one magnetic run in fifty ended in another state."}, "notes": ["A learned potential took the relaxation's first steps, and DFT finished it. No distortion of lower symmetry was looked for, except any that an order of spins or orbitals brings, so the crystal may be unstable against one.", "The values with spin–orbit coupling rest on a further run, with no atom moved and the spins started along c. All the others leave it out. In our tests on six compounds, our DFT code and VASP differed by 0.01 eV per atom on average in the coupling's effect on the formation energy.", "The hull is built from a list of measured and predicted phases of these elements, in the same method. Most of those were relaxed by a learned potential and then loosely by DFT, which in a few left the potential's cell as it was.", "The energies of the metals with a U, and of O₂, F₂ and Cl₂, each have a shift that is fitted to measured formation enthalpies.", "A label such as Cl1 counts that element's sites, in the structure's order.", "The formation energy is relative to bcc Li, hcp Tl, V's fitted energy and Cl₂'s fitted energy.", "Our list of phases has no other structure of this formula, so none was compared.", "In our tests on five chlorides and bromides, the gap in r²SCAN with a U was up to 1.5 eV too narrow.", "With spin–orbit coupling a gap in r²SCAN+U+rVV10 is usually too narrow, so it needn't be nearer the real one than the gap without.", "r²SCAN+U+rVV10 can choose the wrong magnetic order, or give one to a crystal that really has none."], "caution": "Some of these results are doubtful; see the notes after them.", "values": {"formation_energy_eV_per_atom": -1.571, "energy_above_hull_meV_per_atom": 51, "band_gap_eV": 1.02, "gap_is_direct": false, "least_direct_gap_eV": 1.09, "density_g_per_cm3": 4.5, "volume_Å3_per_atom": 23.82, "magnetic_order": "ferromagnetic", "kind_of_order_is_decided_in_this_method": false, "net_moment_μB_per_formula_unit": 3.0, "formation_energy_with_spin_orbit_eV_per_atom": -1.536, "band_gap_with_spin_orbit_eV": 0.88, "dimensions_of_bonding": 3, "is_polar": false, "nearest_neighbours_Å": {"V–Cl": 2.52, "Li–Cl": 2.57, "Tl–Cl": 3.14}, "neighbours": {"Li": "6 Cl (2 at 2.57 and 4 at 2.58 Å) [LiCl₆ octahedron, angles 84 to 96°]", "Tl": "6 Cl (4 at 3.14 and 2 at 3.15 Å) and 4 Tl at 3.75 Å", "V": "6 Cl at 2.52 Å [VCl₆ octahedron, angles 87 to 93°]", "Cl1": "3 Li at 2.57 Å and 3 Tl at 3.15 Å", "Cl2": "1 V at 2.52 Å, 2 Li at 2.58 Å and 2 Tl at 3.14 Å"}, "shortest_distances_of_other_pairs_Å": {"Li–Li": 3.75, "Li–V": 3.75}, "lowest_mixture_of_other_formulas": [{"formula": "LiCl", "space_group": "Fm-3m", "share_of_atoms": 0.4, "formation_energy_eV_per_atom": -2.07, "structure_is_from": "the Materials Project"}, {"formula": "TlVCl3", "space_group": "P6_3/mmc", "share_of_atoms": 0.333, "formation_energy_eV_per_atom": -1.456, "structure_is_from": "the Materials Project"}, {"formula": "TlCl", "space_group": "Pm-3m", "share_of_atoms": 0.267, "formation_energy_eV_per_atom": -1.158, "structure_is_from": "the Materials Project"}], "energy_above_that_mixture_meV_per_atom": 51}, "structure": {"cell": {"a": 7.494, "c": 22.036}, "sites": [["Li", "9d", 0.5, 0, 0.5], ["Tl", "9e", 0.5, 0, 0], ["V", "3b", 0, 0, 0.5], ["Cl", "6c", 0, 0, 0.2294], ["Cl", "18h", 0.163, 0.837, 0.5623]], "relaxed_in": "r²SCAN+U+rVV10 (U = 1 eV on V)", "before_relaxation": {"source": "a calculated one from the Alexandria database", "space_group": "R-3m", "cell": {"a": 7.664, "c": 22.263}, "sites": [["Li", "9d", 0.5, 0, 0.5], ["Tl", "9e", 0.5, 0, 0], ["V", "3b", 0, 0, 0.5], ["Cl", "6c", 0, 0, 0.229], ["Cl", "18h", 0.1594, 0.8406, 0.5612]]}}, "notes_on_the_results": {"notes": ["Another state ties with parallel spins, which are shown by convention.", "Through its 6 Cl, Li shares edges with 4 Li, 4 Tl and 2 V, and corners with 6 Tl. Through its 6 Cl, Tl shares edges with 4 Li, 4 Tl and 2 V, and corners with 6 Li. Through its 6 Cl, V shares edges with 6 Li and 6 Tl.", "The magnetic order is undecided, since the lowest states are too close to rank with confidence. The spins lie 7.5 Å or more apart and hardly couple, so they would be paramagnetic at all but the lowest temperatures.", "Occupations of the d shells' natural orbitals, out of 1 for each spin, with U = 1 eV on V: V, majority 0.99 × 3, 0.15 × 2 and minority 0.12 × 2, 0.03 × 3.", "The band gap is indirect, from the zone-boundary point k = (0.5, 0, 0.5) to Γ. Both edges of the gap belong to the majority spin. The least direct gap within one spin lies at Γ. Here k is in the reciprocal axes of the conventional cell."]}, "run_times": {"relaxation_and_ground_state": ["The learned potential PET-OMat, first guess at the structure, which DFT may not use (15 atoms): 8 s on 4 vCPUs (Intel Xeon).", "Our DFT code, r²SCAN+U+rVV10 single point, 5 runs (15 atoms): from 6 s (25 k-points, light settings) to 38 s (32 k-points, spin-polarised, light settings) on 4 vCPUs (Intel Xeon), summing to 82 s.", "Our DFT code, r²SCAN+U+rVV10 single point, 3 runs (30 atoms, spin-polarised, light settings): from 7 s (16 k-points) to 11 s (18 k-points) on 16 vCPUs (Intel Xeon), summing to 26 s.", "Our DFT code, r²SCAN+U+rVV10 relaxation, 4 runs (spin-polarised): from 13 s (15 atoms, 128 k-points, 2 steps) to 75 s (30 atoms, 64 k-points, 2 steps) on 16 vCPUs (Intel Xeon), summing to 2.3 min.", "Our DFT code, r²SCAN+U+rVV10 single point with band energies, 3 runs (15 atoms, spin-polarised): from 8 s (25 k-points, bands at 12 k-points) to 17 s (128 k-points, bands at 39 k-points) on 16 vCPUs (Intel Xeon), summing to 41 s.", "Our DFT code, r²SCAN+U+rVV10+SOC single point with band energies, 2 runs (15 atoms, 25 k-points): 14 s (with a search for the band edges over many further k-points) and 23 s (bands at 12 k-points) on 16 vCPUs (Intel Xeon).", "Together these used 71 vCPU-minutes."]}}